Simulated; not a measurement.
{"formula": "TlAgNpCl6", "space_group": "P-31c", "property": "effective masses", "method": {"name": "r²SCAN+rVV10 without spin–orbit coupling or phonons, as the bare bands' conductivity masses, averaged over each edge's carriers at 300 K", "program": "The DFT code and BoltzTraP2 26.3.1", "known_error": "We have no test on magnets or on bands as narrow as its electrons', whose masses depend strongly on the functional, and whose real carriers often hop as small polarons."}, "notes": ["A carrier's mass is the harmonic mean over directions.", "The distance to the next band is the least at one k-point, among the states within 0.1 eV of the edge.", "A density-of-states mass is that of one band with both spins which would hold as many carriers.", "The moments are held in their order, which a real crystal may have lost at 300 K. Another order, even of nearly the same energy, can halve or double a heavy mass.", "In reality an actinide's 5f bands are much changed by spin–orbit coupling and by correlation, which are left out, so the figures for any edge that is made of them are only a rough guide.", "Coordinates of k are in the reciprocal axes of the conventional cell.", "The remaining notes are on the crystal's structure and ground state.", "A partly filled 5f shell has several states in r²SCAN, and a calculation can end in one that is up to 0.1 eV per atom above the lowest, with another gap and another ranking of the magnetic orders.", "The ground state's moments on neptunium are the spins alone, without the orbital moments that spin–orbit coupling brings. The real moments on neptunium, and their order, may be quite different, or they may vanish.", "r²SCAN puts the filled 5f levels of neptunium too high and the empty ones too low, so the real gap may be much wider than r²SCAN's, as it was by 1.5 to 2 eV in our tests of three dioxides.", "r²SCAN+rVV10 can choose the wrong magnetic order, or give one to a crystal that really has none."], "caution": "Some of these results are doubtful; see the notes after them.", "values": {"electron_mass_mₑ": 31, "electron_masses_by_direction_mₑ": {"in the ab plane": 32, "along c": 28}, "electron_density_of_states_mass_mₑ": 16, "effective_density_of_conduction_states_at_300_K_per_cm3": 1.6e+21, "conduction_bottom_at": "M", "distance_to_the_next_conduction_band_of_its_spin_eV": 0.0, "distance_to_the_conduction_bottom_of_the_other_spin_eV": 0.51, "hole_mass_mₑ": 2.9, "hole_masses_by_direction_mₑ": {"in the ab plane": 3.0, "along c": 2.6}, "hole_density_of_states_mass_mₑ": 2.3, "effective_density_of_valence_states_at_300_K_per_cm3": 8.7e+19, "valence_top_at": "near k = (0.33, 0.33, 0.44)", "distance_to_the_next_valence_band_of_its_spin_eV": 0.0, "distance_to_the_valence_top_of_the_other_spin_eV": 0.09}, "structure": {"cell": {"a": 6.845, "c": 13.734}, "sites": [["Tl", "2b", 0, 0, 0], ["Ag", "2c", "1/3", "2/3", 0.25], ["Np", "2d", "2/3", "1/3", 0.25], ["Cl", "12i", 0.0131, 0.3692, 0.6379]], "relaxed_in": "r²SCAN+rVV10", "starting_structure": "a calculated one from the Alexandria database"}, "ground_state": {"method": "r²SCAN+rVV10", "program": "dft", "energy_above_hull_meV_per_atom": 27, "magnetic_order": "ferromagnetic", "kind_of_order_is_decided_in_this_method": false}, "notes_on_the_results": {"notes": ["The conduction band comes within 0.02 eV of its bottom at a point near k = (0.33, 0.33, 0.44) too.", "The gap of these bands, 1.39 eV, is well under HSE06's, 2.58, so their edges may be other states than the real ones, or have other shapes.", "The remaining notes are on the crystal's structure and ground state.", "The magnetic order is undecided, since the lowest states are too close to rank with confidence.", "The gap depends on the order: in r²SCAN+rVV10 and on the same k-points, another state, with opposed spins and no net moment, has a gap that is 0.06 eV wider."]}, "run_times": {"this_property": ["r²SCAN+rVV10 single point with band energies, 7 runs (18 atoms, 75 k-points, spin-polarised): from 23 s (bands at 1 k-point) to 7.8 min (bands at 320 k-points) on 16 vCPUs, summing to 17 min.", "BoltzTraP2, band interpolation and Boltzmann transport (18 atoms, 18 bands, 160 irreducible k-points): 11 s on 4 vCPUs (AMD EPYC).", "Together these used 4.5 vCPU-hours."]}}